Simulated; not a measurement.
{"formula": "MgHf2FeIr2Al2", "space_group": "P-4m2", "property": "relaxed structure and formation energy", "method": {"name": "r²SCAN", "program": "dft", "known_error": "On magnetic metals in our tests, it missed measured formation enthalpies by 0.08 eV per atom and volumes by 2% on average. Its competing phases and elements may have used any of our builds. Put on one zero, their energies agreed within 0.13 meV per atom in nine of ten, but about one magnetic run in fifty ended in another state."}, "notes": ["A learned potential took the relaxation's first steps, and DFT finished it. No distortion of lower symmetry was looked for, except any that an order of spins or orbitals brings, so the crystal may be unstable against one.", "The values with spin–orbit coupling rest on a further run, with no atom moved and the spins started along c. All the others leave it out.", "The hull is built from a list of measured and predicted phases of these elements, in the same method. Most of those were relaxed by a learned potential and then loosely by DFT, which in a few left the potential's cell as it was.", "In our tests the cohesive energies of 22 transition metals missed by 0.4 eV per atom on average, and a compound carries its elements' errors in proportion.", "The states at the Fermi level are averaged over about 0.1 eV.", "A label such as Ir1 counts that element's sites, in the structure's order.", "Our list of phases has no other structure of this formula, so none was compared.", "r²SCAN puts the magnetic metals Cr, Fe and Co too low in energy beside many of their compounds, so one that has been made can seem unstable, most of all where that element is among its competing phases. In our tests, the formation energies of CoSb, Co₂P, Zr₂Co, HfCo₂, FeGe, FeSi and Cr₃Si lay about 0.1 to 0.2 eV per atom above measured ones, but those of Pt's alloys with Cr or Fe (CrPt₃, FePt, FePt₃ and Fe₃Pt) lay about as far below.", "r²SCAN can give a metal moments that are too large, or that the real one lacks, and can choose the wrong order."], "values": {"formation_energy_eV_per_atom": -0.678, "energy_above_hull_meV_per_atom": 88, "cohesive_energy_eV_per_atom": 5.74, "band_gap_eV": 0.0, "states_at_fermi_level_per_eV_per_atom": 0.45, "unenhanced_sommerfeld_coefficient_mJ_per_K2_per_mol_of_atoms": 1.06, "density_g_per_cm3": 11.55, "volume_Å3_per_atom": 15.74, "magnetic_order": "antiferromagnetic", "kind_of_order_is_decided_in_this_method": true, "net_moment_μB_per_formula_unit": 0.0, "formation_energy_with_spin_orbit_eV_per_atom": -0.682, "band_gap_with_spin_orbit_eV": 0.0, "states_at_fermi_level_with_spin_orbit_per_eV_per_atom": 0.45, "dimensions_of_bonding": 3, "is_polar": false, "nearest_neighbours_Å": {"Fe–Al": 2.69, "Hf–Fe": 2.69, "Hf–Ir": 2.69, "Ir–Al": 2.69, "Mg–Hf": 2.78}, "neighbours": {"Mg": "4 Hf at 2.78 Å, 4 Al at 2.78 Å and 6 Ir (4 at 3.14 and 2 at 3.19 Å)", "Hf": "2 Fe at 2.69 Å, 4 Ir (2 at 2.69 and 2 at 2.78 Å), 2 Mg at 2.78 Å and 5 Al (1 at 3.04 and 4 at 3.14 Å)", "Fe": "4 Al at 2.69 Å, 4 Hf at 2.69 Å and 6 Ir (4 at 3.14 and 2 at 3.19 Å)", "Ir1": "4 Hf at 2.78 Å, 4 Al at 2.78 Å, 4 Mg at 3.14 Å and 2 Fe at 3.19 Å", "Ir2": "4 Al at 2.69 Å, 4 Hf at 2.69 Å, 4 Fe at 3.14 Å and 2 Mg at 3.19 Å", "Al": "2 Fe at 2.69 Å, 4 Ir (2 at 2.69 and 2 at 2.78 Å), 2 Mg at 2.78 Å and 5 Hf (1 at 3.04 and 4 at 3.14 Å)"}, "lowest_mixture_of_other_formulas": [{"formula": "HfIrAl", "space_group": "Pnma", "share_of_atoms": 0.696, "formation_energy_eV_per_atom": -1.016, "structure_is_from": "OQMD"}, {"formula": "Mg29Ir4", "space_group": "F-43m", "share_of_atoms": 0.109, "formation_energy_eV_per_atom": -0.203, "structure_is_from": "the Materials Project"}, {"formula": "Fe5Al", "space_group": "C2/m", "share_of_atoms": 0.107, "formation_energy_eV_per_atom": -0.138, "structure_is_by_analogy": true}, {"formula": "HfFe2", "space_group": "Fd-3m", "share_of_atoms": 0.054, "formation_energy_eV_per_atom": -0.256, "structure_is_from": "the Materials Project"}, {"formula": "Mg44Ir7", "space_group": "F-43m", "share_of_atoms": 0.034, "formation_energy_eV_per_atom": -0.228, "structure_is_from": "the Materials Project"}], "energy_above_that_mixture_meV_per_atom": 88}, "structure": {"cell": {"a": 4.44, "c": 6.387}, "sites": [["Mg", "1a", 0, 0, 0], ["Hf", "2g", 0, 0.5, 0.2615], ["Fe", "1c", 0.5, 0.5, 0.5], ["Ir", "1b", 0.5, 0.5, 0], ["Ir", "1d", 0, 0, 0.5], ["Al", "2g", 0, 0.5, 0.7379]], "relaxed_in": "r²SCAN", "before_relaxation": {"source": "a calculated one from the Open Quantum Materials Database", "space_group": "P-4m2", "cell": {"a": 4.449, "c": 6.386}, "sites": [["Mg", "1a", 0, 0, 0], ["Hf", "2g", 0, 0.5, 0.2635], ["Fe", "1c", 0.5, 0.5, 0.5], ["Ir", "1b", 0.5, 0.5, 0], ["Ir", "1d", 0, 0, 0.5], ["Al", "2g", 0, 0.5, 0.7387]]}}, "notes_on_the_results": {"notes": ["The formation energy is relative to hcp Mg, hcp Hf, ferromagnetic bcc Fe, fcc Ir and fcc Al."]}, "run_times": {"relaxation_and_ground_state": ["The learned potential PET-OMat, first guess at the structure, which DFT may not use (8 atoms): 10 s on 4 vCPUs (AMD EPYC).", "r²SCAN single point, 11 runs: from 10 s (8 atoms, 256 k-points, light settings) to 93 s (8 atoms, 720 k-points, spin-polarised) on 4 vCPUs, summing to 7.5 min.", "r²SCAN single point, 3 runs (16 atoms, spin-polarised): from 22 s (108 k-points, light settings) to 36 s (360 k-points) on 16 vCPUs (AMD EPYC), summing to 86 s.", "r²SCAN relaxation, 7 runs (spin-polarised): from 15 s (8 atoms, 294 k-points, 5 steps) to 93 s (16 atoms, 140 k-points, 7 steps) on 16 vCPUs (AMD EPYC), summing to 3.8 min.", "r²SCAN single point (16 atoms, 128 k-points, spin-polarised, light settings): 70 s on 16 vCPUs (AMD EPYC).", "r²SCAN single point, 3 runs (spin-polarised, light settings): from 36 s (8 atoms, 216 k-points) to 91 s (16 atoms, 128 k-points) on 4 vCPUs, summing to 2.8 min.", "r²SCAN single point with band energies (16 atoms, 360 k-points, bands at 100 k-points, spin-polarised): 56 s on 16 vCPUs (AMD EPYC).", "r²SCAN single point with density of states (16 atoms, 5×5×5 k-mesh, 10×10×10 k-mesh for the density of states, spin-polarised): 45 s on 16 vCPUs (AMD EPYC).", "r²SCAN+SOC single point with density of states (16 atoms, 5×5×5 k-mesh, 10×10×10 k-mesh for the density of states): 3.0 min on 16 vCPUs (AMD EPYC).", "Together these used 3.7 vCPU-hours."]}}